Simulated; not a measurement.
{"formula": "AgCuIn2S4", "space_group": "I-42m", "property": "point defect", "of": {"defect": "Ho on Ag's site"}, "method": {"name": "r²SCAN supercell at one k-point, searched from several starting structures in PBEsol, corrected for its size, and set against HSE06's band edges, with the 4f electrons of Ho held in the core, as many as Ho³⁺ has", "program": "VASP 6.6.1, with our DFT code for the band edges and the permittivity, and pydefect 0.10.1 for the correction", "known_error": "This sort of defect wasn't checked systematically, but donors' levels deeper than 0.1 eV were 0.4 eV from measured ones on average, and anion vacancies' 0.6 eV; any level at which the 4f shell of Ho gains or loses an electron is missing, and so is any charge that needs one; formation energies were 0.5 eV off for Schottky and Frenkel pairs, nearly all in halides, and a like calculation of neutral oxygen vacancies was 0.8 eV off."}, "notes": ["Only the nearest neighbours are listed, so longer bonds may be left out.", "The remaining notes are on the crystal's structure and ground state.", "r²SCAN puts Cu's and Ag's filled d levels too high, so such a compound's gap is typically 0.6 to 1.1 eV too narrow, and can close."], "caution": "Some of these results are doubtful; see the notes after them.", "structure": {"cell": {"a": 5.681, "c": 11.296}, "sites": [["Ag", "2a", 0, 0, 0], ["Cu", "2b", 0, 0, 0.5], ["In", "4d", 0, 0.5, 0.25], ["S", "8i", 0.2316, 0.2316, 0.3803]], "relaxed_in": "r²SCAN", "starting_structure": "a calculated one from the Alexandria database"}, "values": {"host_band_gap_eV": 1.08, "stable_charges": [2, 1, 0], "further_charges_may_be_stable": true, "transition_levels": [{"charges": "+2/+1", "above_valence_band_eV": 1.02, "below_conduction_band_eV": 0.06, "kind": "shallow donor"}, {"charges": "+1/0", "above_valence_band_eV": 1.07, "below_conduction_band_eV": 0.01, "kind": "shallow donor"}], "formation_energy_with_fermi_level_at_valence_band_top_eV": {"+2": 0.46, "+1": 1.48, "0": 2.55}, "formation_energy_with_fermi_level_in_mid_gap_eV": 1.54, "growth_for_these_energies": {"favours_the_defect": "most", "chemical_potentials_from_elements_at_0_K_eV": {"Ho": -5.0, "Ag": 0.0}, "in_equilibrium_with": ["the phases into which the crystal would decompose, in its place", "elemental Ag", "solid AgInS₂ from the Materials Project", "solid Ho₂S₃ (structure by analogy)", "solid AgIn₅S₈ from the Materials Project"]}}, "ground_state": {"method": "r²SCAN", "program": "our DFT code", "energy_above_hull_meV_per_atom": 6, "magnetic_order": "none"}, "notes_on_the_results": {"notes": ["Charges from +2 to 0 were calculated, in a supercell of 48 atoms whose images lie 10.6 Å apart. There, at one mean-value k-point, away from Γ, VASP relaxed ten defect structures with PBEsol, and then, with r²SCAN, the best at each charge that the defect held. A relaxation stops, often at its first step in the second functional, once it is predicted to gain under 4 meV more in the first or 8 meV in the second, and that gain is counted. One that runs out of steps may have up to 50 meV left. The size correction (after Kumagai and Oba) uses a static permittivity of 9.9 to 11.2 by axis, from our DFT code's perturbation theory with r²SCAN. That functional gives this crystal a direct gap of only 0.31 eV, so the permittivity is a rough one, from a coarse k-mesh that avoids the points of high symmetry.", "Aligned by the mean electrostatic potential, HSE06's valence-band top lies 0.63 eV below r²SCAN's, and its conduction-band bottom 0.13 eV above r²SCAN's, whose gap is 0.32 eV with the supercell's settings. Unless it is said below, a deep level stays put while those edges move, so its depth changes by that edge's shift.", "The level (+2/+1) is shallow: no deeper state of its electron was found by a search that began in PBEsol, and a hydrogen-like model with a calculated band mass of 0.12 free-electron masses binds it by roughly 0.058 eV. The level (+1/0) is shallow: no deeper state of its electron was found by a search that began in PBEsol, and a hydrogen-like model with a calculated band mass of 0.12 free-electron masses binds it by roughly 0.014 eV.", "At a charge of +2, it has 4 S at 2.61 Å, where Ag had 4 S at 2.55 Å.", "These energies put the crystal 6 meV per atom above its competing phases of other formulas, which is within the functional's error, so it is taken as level with them, which narrows the chemical potentials' range or fixes them.", "The 4f electrons of Ho are held in the core, so any band edge, level or trapping that they would bring is left out. No run was made at a negative charge, since the search stops where PBEsol shows no level of the defect's own for more electrons, so such a state isn't ruled out."]}, "run_times": {"this_property": ["Our DFT code, r²SCAN single point (8 atoms, 75 k-points): 7 s on 4 vCPUs (AMD EPYC).", "Our DFT code, HSE06 single point (8 atoms, 75 k-points): 29 s on 16 vCPUs (AMD EPYC).", "Our DFT code, r²SCAN single point with band energies (8 atoms, 5×5×5 k-mesh, bands at 4 k-points): 8 s on 4 vCPUs (AMD EPYC).", "Our DFT code, r²SCAN DFPT permittivity and Born charges with their ground state (8 atoms, 75 k-points): 9.4 min on 4 vCPUs (AMD EPYC).", "Our DFT code, r²SCAN DFPT Γ-point phonons with their ground state (8 atoms, 75 k-points): 7.6 min on 16 vCPUs (AMD EPYC).", "pydefect, finite-size charge corrections, 8 runs: 2 to 3 s each on 4 vCPUs, summing to 17 s.", "Its runs, timed or not, include those on the perfect crystal, and any on an element, but not those behind its hull of competing phases."]}}